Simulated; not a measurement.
{"formula": "K2Sn2O3", "space_group": "R-3m", "property": "spin–orbit splittings at the band edges", "method": {"name": "r²SCAN with spin–orbit coupling", "program": "dft", "known_error": "In our tests on 11 semiconductors with no atom heavier than tellurium, r²SCAN's split-off energies were typically 5% under the measured ones (in Carrier and Wei, arXiv:cond-mat/0403409), while its gaps are usually too narrow, and its spin splittings have had only one test against measurement (Sakano et al., arXiv:1205.3005)."}, "notes": ["The bands, and so the gap, were made self-consistent with spin–orbit coupling, with no atom moved.", "The crystal has an inversion, which with time reversal keeps every level twofold, so no band's spins are split.", "The remaining notes are on the crystal's structure and ground state.", "The gap in r²SCAN is typically 20 to 30% too narrow, by our tests.", "With spin–orbit coupling a gap in r²SCAN is usually too narrow, so it needn't be nearer the real one than the gap without."], "caution": "The crystal's structure or ground state is in some doubt; see the notes after the results.", "values": {"r²SCAN_gap_without_the_coupling_eV": 1.36, "r²SCAN_gap_with_the_coupling_eV": 1.25, "valence_top_at": "Γ", "conduction_bottom_at": "Γ", "valence_spin_splitting_meV": 0, "valence_spin_splitting_coefficient_α_eV_Å": 0, "conduction_spin_splitting_meV": 0, "conduction_spin_splitting_coefficient_α_eV_Å": 0}, "structure": {"cell": {"a": 6.014, "c": 14.265}, "sites": [["K", "3a", 0, 0, 0], ["K", "3b", 0, 0, 0.5], ["Sn", "6c", 0, 0, 0.2416], ["O", "9d", 0.5, 0, 0.5]], "relaxed_in": "r²SCAN", "starting_structure": "a measured one from the Crystallography Open Database"}, "ground_state": {"method": "r²SCAN", "program": "dft", "energy_above_hull_meV_per_atom": 5, "magnetic_order": "none"}, "notes_on_the_results": {"notes": ["Without the coupling, neither edge is a threefold level that lies clear of the other bands, so no split-off energy is given.", "The remaining notes are on the crystal's structure and ground state.", "The crystal lies 5 meV per atom above another structure of this formula, one from the Materials Project in space group I2_13."]}, "run_times": {"this_property": ["r²SCAN+SOC single point with band energies (7 atoms, 4×4×4 k-mesh, with a search for the band edges over many further k-points): 6 s on 16 vCPUs (AMD EPYC)."]}}